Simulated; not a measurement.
{"molecule": "HfCl4(NCMe)", "what": "How (acetonitrile)tetrachlorohafnium ionises, takes up an electron and breaks into ions, in the gas", "formula": "C2H3Cl4HfN", "ligands": {"NCMe": "acetonitrile"}, "about": "Each species is calculated as one molecule in vacuum, in its lowest form found. Molecules are chosen to fill series, and some have never been made.", "series": ["The ions of MCl4(NCMe), in the gas", "The ions of Hf(NCMe)X4, in the gas", "The ions of HfCl4L (L neutral), in the gas", "Ions by the loss of Cl from MCl4(NCMe), in the gas", "Ions by the loss of X from Hf(NCMe)X4, in the gas", "Ions by the loss of Cl from HfCl4L (L neutral), in the gas", "Ions by the loss of NCMe from MCl4(NCMe), in the gas", "Ions by the loss of NCMe from Hf(NCMe)X4, in the gas", "Ions by the loss of L from HfCl4L (L neutral), in the gas"], "method": {"program": "PySCF 2.15.1, with density fitting. Our own code converges most of its orbitals, by direct minimisation, moves the atoms, and does some of its sums in a faster order.", "structures": "Relaxed in ωB97X-D3(BJ) and def2-TZVP (def2-SVP on C and H past 12 atoms), with core potentials beyond Kr, and with diffuse s and p functions for an anion. Differences of its forces gave the harmonic vibrations. Hirshfeld's charges and spins rest on spherical, spin-restricted Hartree–Fock atoms in their ground configurations, with fractional fillings.", "search": "A neutral's shapes, conformers and spins were searched with the learned potential OrbMol-v2, and then with DFT. Each ion was relaxed in its likely spins, first in def2-SVP, from the neutral's structure, from forms that the potential proposed and, with up to 8 atoms, from stretched and bent ones. It's the lowest form that any start reached, even if its bonds changed. Other isomers weren't searched for, and may lie lower. Anions were also given a start with an acetonitrile bound side-on. For HfCl3(NCMe) the neutral was also given a start with its acetonitrile side-on, and the ions started from an earlier search's forms too. DFT then also relaxed HfCl3(NCMe)⁻ from the potential's forms with an acetonitrile split into CH3 and CN on the metal. No neutral had such a start, so an affinity to one of those forms includes the energy of its change of bonds. Whatever its spin, such a further form is given only if, with the shared terms, it's over 0.05 eV below the first in ωB97M-V, and below it in another functional too.", "energies": "Differences of single points on those structures, with all electrons and scalar relativity (X2C), in x2c-TZVPPall with diffuse s, p and d functions (on H, x2c-TZVPall with a diffuse s). Each electronic state is the lowest found in ωB97X-D3(BJ), and the other methods start from it. Open shells are unrestricted, and so is a singlet where that was found to lower it. The main method is ωB97M-V, whose VV10 term is added after convergence, and B2GP-PLYP is a double hybrid. Each species has the spin that is lowest in ωB97M-V, unless all three other functionals put another lower. PBE0, and r²SCAN more so, tend to spread a hole or an extra electron too widely, which makes such ions too stable. An anion counts only if it holds its electron, in ωB97M-V and at its own structure, since the energy of one that doesn't depends on the basis.", "CCSD(T)": "On BHandHLYP's determinant of the same state, in x2c-QZVPPall with diffuse s to f functions (on H, x2c-TZVPPall with diffuse s and p). The empty orbitals are cut to the natural ones with fillings over about 10⁻⁴, and MP2 adds the rest. The valence is correlated, with the outer core of groups 1 to 12 and the filled d shell of groups 13 and 14. It isn't extrapolated to a complete basis.", "shared_terms": "Every method's value includes the same spin–orbit shift, from two-component X2C with Boettger's screening, in a split-valence basis, with 30% exact and 70% non-collinear Slater exchange, whose spin part is scaled where a transition metal's spin would otherwise change. In tests that scaling itself lowered a state by up to 0.14 eV (2% of an ionisation energy), and which states had it isn't recorded. The shift can also miss much of a degenerate level's lowering, which matters most in small radicals of heavy metals. Adiabatic values and thresholds are for 0 K, with the same unscaled zero-point energies. Vertical ones have none. An affinity is positive where the anion lies below the neutral.", "neutrals_whose_search_was_refined_in_PBE0-D3(BJ)_in_dft": ["HfCl4(NCMe)", "HfCl4", "MeCN"]}, "checks_against_measurements": ["On 24 measured vertical ionisation energies of transition metals' compounds (d⁰ and d¹⁰ halides and oxides, metallocenes and two carbonyls), ωB97M-V is off by a mean of 0.22 eV (2.3%), which passes the limit of 5% that was set beforehand, as do its trends. It had no case like this one, so this counts as unchecked.", "On 23 measured adiabatic ionisation energies of transition metals' compounds (small oxides, carbonyls, Cp compounds and three monofluorides), ωB97M-V is off by a mean of 0.22 eV (2.9%), which passes the limit of 5% that was set beforehand, as do its trends. It had no case like this one, so this counts as unchecked.", "On 36 measured adiabatic electron affinities of transition metals' compounds (mostly oxides and carbonyls, with only two halides), ωB97M-V is off by a mean of 0.20 eV (9.8%), which passes the limit of 12% that was set beforehand, as do its trends. It had no case like this one, so this counts as unchecked.", "On 14 measured vertical detachment energies (two thirds of them of metal halides' closed-shell anions), ωB97M-V is off by a mean of 0.13 eV (2.7%), but that is too few to judge. It gave no value for 1 more. Its mean signed error is -2.0%, and its largest is 0.22 eV. Its differences between related molecules are 17% off, and 5 of the 5 that are clearly not zero have the right sign. The other methods' mean errors are PBE0-D3(BJ) 11.1% on 14, r²SCAN-D4 15.0% on 14, B2GP-PLYP-D3(BJ) 5.4% on 14, CCSD(T) 1.2% on 14.", "On 16 measured thresholds of dissociative ionisation (of halomethanes, three hydrides and three carbonyls), ωB97M-V is off by a mean of 0.25 eV (2.1%), which passes the limit of 3% that was set beforehand, as do its trends. It had no case like this one, so this counts as unchecked.", "Vertical affinities and the other thresholds have no check of their own."], "check_of_the_search": "120 of these molecules, of up to 25 atoms, were drawn at random and calculated again from other starts, with twice the search. Of 63 main-group ones, 59 kept their ionisation energies and adiabatic affinity within 0.05 eV (about 0.5% of an ionisation energy), and in 1 a value changed by over 0.2 eV or only one search found the ion. Of 57 with a transition metal, 54 kept their ionisation energies and adiabatic affinity within 0.05 eV (about 0.5% of an ionisation energy), and in none a value changed by over 0.2 eV or only one search found the ion.", "check_in_a_second_code": "Psi4 1.11 repeated ωB97M-V's single points for 56 small molecules drawn at random, from its own first guess and with no search for the electronic state. Of 99 adiabatic ionisation energies and affinities, 88 agree within 0.02 eV (about 0.2% of an ionisation energy, or 1% of an affinity), and 9 differ by over 0.1 eV. In 8 of those Psi4's total energies are the higher, as they would be if it stopped in a higher state. The median difference is 0.3 meV. ", "ionisation": {"vertical_ionisation_energy": {"eV": {"ωB97M-V": 10.77, "PBE0-D3(BJ)": 10.31, "r²SCAN-D4": 10.0, "B2GP-PLYP-D3(BJ)": 10.74, "CCSD(T)": 10.86}, "agreement": "They agree on its sign, and span 0.86 eV (8% of ωB97M-V's).", "of_which_eV": {"spin–orbit": -0.02}}, "adiabatic_ionisation_energy": {"eV": {"ωB97M-V": 9.65, "PBE0-D3(BJ)": 9.44, "r²SCAN-D4": 9.4, "B2GP-PLYP-D3(BJ)": 9.64, "CCSD(T)": 9.78}, "agreement": "They agree on its sign, and span 0.38 eV (4% of ωB97M-V's).", "of_which_eV": {"zero-point": 0.0, "spin–orbit": -0.02}}, "the_ion's_relaxation_from_the_neutral's_structure_in_ωB97M-V_eV": -1.12, "the_orbital_that_is_emptied_in_ωB97M-V": {"percent_on": {"Cl 3p": 99}, "rms_radius_Å": 2.2, "without_that_electron_it_is_a": "doublet"}}, "attachment": {"vertical_electron_affinity": {"eV": {"ωB97M-V": 0.3, "PBE0-D3(BJ)": 0.44, "r²SCAN-D4": 0.53, "B2GP-PLYP-D3(BJ)": 0.17, "CCSD(T)": 0.17}, "agreement": "They agree on its sign, and span 0.36 eV (120% of ωB97M-V's).", "of_which_eV": {"spin–orbit": 0.05}}, "adiabatic_electron_affinity": {"the_ion_is": "rearranged", "eV": {"ωB97M-V": 1.29, "PBE0-D3(BJ)": 1.39, "r²SCAN-D4": 1.42, "B2GP-PLYP-D3(BJ)": 1.22, "CCSD(T)": 1.25}, "agreement": "They agree on its sign, and span 0.20 eV (16% of ωB97M-V's).", "of_which_eV": {"zero-point": 0.04, "spin–orbit": 0.01}}, "anion's_vertical_detachment_energy": {"the_ion_is": "rearranged", "eV": {"ωB97M-V": 3.58, "PBE0-D3(BJ)": 3.62, "r²SCAN-D4": 3.51, "B2GP-PLYP-D3(BJ)": 3.47, "CCSD(T)": 3.47}, "agreement": "They agree on its sign, and span 0.15 eV (4% of ωB97M-V's).", "of_which_eV": {"spin–orbit": 0.0}}, "the_ion's_relaxation_from_the_neutral's_structure_in_ωB97M-V_eV": -1.0, "the_extra_electron's_orbital_in_the_relaxed_anion_in_ωB97M-V": {"percent_on": {"N 2p": 35, "C 2p": 21, "Hf 5d": 18, "Cl 3p": 11, "C 2s": 4, "beyond the free atoms' filled and partly filled shells": 7}, "rms_radius_Å": 1.9, "without_that_electron_it_is_a": "singlet"}, "notes": ["HfCl4(NCMe)⁻ has 1 new Hf–C contact at a bonding distance (2.32 Å).", "A spectrum is unlikely to show the adiabatic value, since that form is so unlike the neutral, and a barrier may lie between them.", "In the search's def2-SVP, the lowest form with the neutral's bonds is a doublet 0.2 eV higher, which may not be a minimum."]}, "breaking": {"a_threshold_is": "The least energy that an electron has to bring, for two parts at rest in their lowest forms. An ion can appear later than that, since no barrier or rate of breaking is calculated, and attachment happens only at the molecule's resonances, which aren't calculated either. A negative threshold means that the step gives out energy. To break a bond into neutrals or an ion pair, an electron usually has to excite the molecule first, which can take several eV more than the energy given. Only the breaks that are listed were calculated, and another, such as one within a ligand or the loss of H2 or HX, may need less.", "breaks": [{"parts": [{"species": "HfCl3(NCMe)", "name": "(acetonitrile)trichlorohafnium", "spins": {"HfCl3(NCMe)": "doublet", "HfCl3(NCMe)⁺": "singlet", "HfCl3(NCMe)⁻": "singlet"}, "in_ωB97M-V_eV": {"adiabatic ionisation energy": 5.97, "adiabatic electron affinity, to HfCl3(NCMe)⁻ (rearranged)": 3.25}, "notes": ["HfCl3(NCMe) has 1 further Hf–C contact at a bonding distance (2.30 Å).", "HfCl3(NCMe)⁻ has 1 stretched or broken C–C bond (3.83 Å) and 1 new Hf–C contact at a bonding distance (2.22 Å).", "In ωB97M-V a singlet form of HfCl3(NCMe)⁻ with no acetonitrile split lies 0.56 eV higher at 0 K, and gives an affinity of 2.70 eV."]}, {"species": "Cl", "name": "chlorine atom", "spins": {"Cl": "doublet", "Cl⁺": "triplet", "Cl⁻": "singlet"}, "in_ωB97M-V_eV": {"adiabatic ionisation energy": 12.99, "adiabatic electron affinity": 3.59}}], "thresholds": [{"bond dissociation energy at 0 K": "HfCl4(NCMe) → HfCl3(NCMe) + Cl", "eV": {"ωB97M-V": 4.6, "PBE0-D3(BJ)": 4.38, "r²SCAN-D4": 4.41, "B2GP-PLYP-D3(BJ)": 4.65, "CCSD(T)": 4.65}, "agreement": "They agree on its sign, and span 0.27 eV (6% of ωB97M-V's).", "of_which_eV": {"zero-point": -0.06, "spin–orbit": -0.07}}, {"dissociative ionisation": "e⁻ + HfCl4(NCMe) → HfCl3(NCMe)⁺ + Cl + 2 e⁻", "eV": {"ωB97M-V": 10.57, "PBE0-D3(BJ)": 10.48, "r²SCAN-D4": 10.53, "B2GP-PLYP-D3(BJ)": 10.58, "CCSD(T)": 10.61}, "agreement": "They agree on its sign, and span 0.13 eV (1% of ωB97M-V's).", "of_which_eV": {"zero-point": -0.04, "spin–orbit": -0.07}, "dissociation_energy_of_HfCl4(NCMe)⁺_into_these_in_ωB97M-V_eV": 0.92}, {"dissociative ionisation": "e⁻ + HfCl4(NCMe) → HfCl3(NCMe) + Cl⁺ + 2 e⁻", "eV": {"ωB97M-V": 17.58, "PBE0-D3(BJ)": 17.36, "r²SCAN-D4": 17.43, "B2GP-PLYP-D3(BJ)": 17.54, "CCSD(T)": 17.55}, "agreement": "They agree on its sign, and span 0.22 eV (1% of ωB97M-V's).", "of_which_eV": {"zero-point": -0.06, "spin–orbit": -0.05}, "dissociation_energy_of_HfCl4(NCMe)⁺_into_these_in_ωB97M-V_eV": 7.93}, {"dissociative attachment": "e⁻ + HfCl4(NCMe) → HfCl3(NCMe)⁻ (rearranged) + Cl", "eV": {"ωB97M-V": 1.34, "PBE0-D3(BJ)": 1.58, "r²SCAN-D4": 1.57, "B2GP-PLYP-D3(BJ)": 1.48, "CCSD(T)": 1.37}, "agreement": "They agree on its sign, and span 0.24 eV (18% of ωB97M-V's).", "of_which_eV": {"zero-point": -0.19, "spin–orbit": -0.07}, "dissociation_energy_of_HfCl4(NCMe)⁻_into_these_in_ωB97M-V_eV": 2.64}, {"dissociative attachment": "e⁻ + HfCl4(NCMe) → HfCl3(NCMe) + Cl⁻", "eV": {"ωB97M-V": 1.01, "PBE0-D3(BJ)": 0.87, "r²SCAN-D4": 0.84, "B2GP-PLYP-D3(BJ)": 1.14, "CCSD(T)": 1.12}, "agreement": "They agree on its sign, and span 0.30 eV (30% of ωB97M-V's).", "of_which_eV": {"zero-point": -0.06, "spin–orbit": -0.03}, "dissociation_energy_of_HfCl4(NCMe)⁻_into_these_in_ωB97M-V_eV": 2.3}, {"ion pair": "e⁻ + HfCl4(NCMe) → HfCl3(NCMe)⁺ + Cl⁻ + e⁻", "eV": {"ωB97M-V": 6.98, "PBE0-D3(BJ)": 6.96, "r²SCAN-D4": 6.96, "B2GP-PLYP-D3(BJ)": 7.07, "CCSD(T)": 7.09}, "agreement": "They agree on its sign, and span 0.13 eV (2% of ωB97M-V's).", "of_which_eV": {"zero-point": -0.04, "spin–orbit": -0.03}}]}, {"parts": [{"species": "HfCl4", "name": "hafnium tetrachloride", "spins": {"HfCl4": "singlet", "HfCl4⁺": "doublet", "HfCl4⁻": "doublet"}, "in_ωB97M-V_eV": {"adiabatic ionisation energy": 11.42, "adiabatic electron affinity": 1.18}}, {"species": "MeCN", "name": "acetonitrile", "spins": {"MeCN": "singlet", "MeCN⁺": "doublet"}, "in_ωB97M-V_eV": {"adiabatic ionisation energy": 11.86}, "notes": ["No form of MeCN⁻ was found that holds its electron and lies less than 1 eV above MeCN, in ωB97X-D3(BJ) and without zero-point energy."]}], "thresholds": [{"bond dissociation energy at 0 K": "HfCl4(NCMe) → HfCl4 + MeCN", "eV": {"ωB97M-V": 0.74, "PBE0-D3(BJ)": 0.73, "r²SCAN-D4": 0.73, "B2GP-PLYP-D3(BJ)": 0.8, "CCSD(T)": 0.74}, "agreement": "They agree on its sign, and span 0.07 eV (9% of ωB97M-V's).", "of_which_eV": {"zero-point": -0.05, "spin–orbit": 0.0}}, {"dissociative ionisation": "e⁻ + HfCl4(NCMe) → HfCl4⁺ + MeCN + 2 e⁻", "eV": {"ωB97M-V": 12.16, "PBE0-D3(BJ)": 11.96, "r²SCAN-D4": 11.93, "B2GP-PLYP-D3(BJ)": 12.22, "CCSD(T)": 12.25}, "agreement": "They agree on its sign, and span 0.32 eV (3% of ωB97M-V's).", "of_which_eV": {"zero-point": -0.05, "spin–orbit": 0.0}, "dissociation_energy_of_HfCl4(NCMe)⁺_into_these_in_ωB97M-V_eV": 2.51}, {"dissociative ionisation": "e⁻ + HfCl4(NCMe) → HfCl4 + MeCN⁺ + 2 e⁻", "eV": {"ωB97M-V": 12.6, "PBE0-D3(BJ)": 12.51, "r²SCAN-D4": 12.4, "B2GP-PLYP-D3(BJ)": 12.87, "CCSD(T)": 12.88}, "agreement": "They agree on its sign, and span 0.48 eV (4% of ωB97M-V's).", "of_which_eV": {"zero-point": -0.18, "spin–orbit": 0.0}, "dissociation_energy_of_HfCl4(NCMe)⁺_into_these_in_ωB97M-V_eV": 2.95}, {"dissociative attachment": "e⁻ + HfCl4(NCMe) → HfCl4⁻ + MeCN", "eV": {"ωB97M-V": -0.44, "PBE0-D3(BJ)": -0.4, "r²SCAN-D4": -0.39, "B2GP-PLYP-D3(BJ)": -0.27, "CCSD(T)": -0.4}, "agreement": "They agree on its sign, and span 0.17 eV (39% of ωB97M-V's).", "of_which_eV": {"zero-point": -0.07, "spin–orbit": 0.01}, "dissociation_energy_of_HfCl4(NCMe)⁻_into_these_in_ωB97M-V_eV": 0.86}, {"ion pair": "e⁻ + HfCl4(NCMe) → HfCl4⁻ + MeCN⁺ + e⁻", "eV": {"ωB97M-V": 11.43, "PBE0-D3(BJ)": 11.39, "r²SCAN-D4": 11.28, "B2GP-PLYP-D3(BJ)": 11.8, "CCSD(T)": 11.74}, "agreement": "They agree on its sign, and span 0.52 eV (5% of ωB97M-V's).", "of_which_eV": {"zero-point": -0.21, "spin–orbit": 0.01}}]}], "notes": ["In ωB97M-V the lowest dissociative ionisation here is e⁻ + HfCl4(NCMe) → HfCl3(NCMe)⁺ + Cl + 2 e⁻, at 10.57 eV. It's the lowest in the other methods too.", "In ωB97M-V the lowest dissociative attachment here is e⁻ + HfCl4(NCMe) → HfCl4⁻ + MeCN, at -0.44 eV. It's the lowest in the other methods too."]}, "structures": [{"species": "HfCl4(NCMe)", "spin": "singlet", "in_ωB97X-D3(BJ)": {"parts": [{"part": "Hf", "count": 1, "Hirshfeld_charge_e": 0.6}, {"part": "Cl", "count": 3, "distances_Å": {"Hf–Cl": 2.35}, "Hirshfeld_charge_e": -0.21}, {"part": "Cl", "count": 1, "distances_Å": {"Hf–Cl": 2.339}, "Hirshfeld_charge_e": -0.21}, {"part": "NCMe", "count": 1, "distances_Å": {"Hf–N": 2.381}, "Hirshfeld_charge_e": 0.25}], "angles_degrees": {"Cl–Hf–Cl": [98, 99, 118], "Cl–Hf–N": [82, 180]}, "zero_point_energy_eV": 1.421, "atoms_Å": "Hf 0.000 0.000 0.000; Cl -1.279 -1.800 -0.804; Cl -0.599 1.590 -1.607; Cl 2.315 -0.021 -0.402; Cl -0.776 1.125 1.910; C 1.335 -3.413 3.367; C 0.936 -2.410 2.392; N 0.624 -1.624 1.625; H 0.936 -3.144 4.346; H 2.424 -3.456 3.415; H 0.944 -4.385 3.066"}}, {"species": "HfCl4(NCMe)⁺", "spin": "doublet", "⟨S²⟩_in_ωB97M-V": 0.76, "starts_relaxed": {"by the learned potential": 25, "by DFT": 2}, "in_ωB97X-D3(BJ)": {"parts": [{"part": "Hf", "count": 1, "Hirshfeld_charge_e": 0.7, "Hirshfeld_spin": 0.01}, {"part": "Cl", "count": 2, "distances_Å": {"Hf–Cl": 2.284}, "Hirshfeld_charge_e": -0.1, "Hirshfeld_spin": 0.0}, {"part": "Cl", "count": 1, "distances_Å": {"Hf–Cl": 2.45}, "Hirshfeld_charge_e": 0.07, "Hirshfeld_spin": 0.51}, {"part": "Cl", "count": 1, "distances_Å": {"Hf–Cl": 2.463}, "Hirshfeld_charge_e": 0.04, "Hirshfeld_spin": 0.48}, {"part": "NCMe", "count": 1, "distances_Å": {"Hf–N": 2.234}, "Hirshfeld_charge_e": 0.39, "Hirshfeld_spin": 0.0}], "angles_degrees": {"Cl–Hf–Cl": [63, 102, 113, 123, 124], "Cl–Hf–N": [84, 95, 96, 147]}, "zero_point_energy_eV": 1.419, "atoms_Å": "Hf 0.000 0.000 0.000; Cl -1.793 -1.258 -0.647; Cl 0.366 1.421 -1.962; Cl 2.217 -0.135 -1.064; Cl -0.517 1.530 1.615; C 1.630 -3.304 3.116; C 1.188 -2.312 2.157; N 0.837 -1.528 1.400; H 0.896 -4.111 3.156; H 1.718 -2.834 4.098; H 2.600 -3.697 2.803"}}, {"species": "HfCl4(NCMe)⁻", "spin": "doublet", "⟨S²⟩_in_ωB97M-V": 0.75, "starts_relaxed": {"by the learned potential": 25, "by DFT": 4}, "in_ωB97X-D3(BJ)": {"parts": [{"part": "Hf", "count": 1, "Hirshfeld_charge_e": 0.51, "Hirshfeld_spin": 0.24}, {"part": "Cl", "count": 2, "distances_Å": {"Hf–Cl": 2.438}, "Hirshfeld_charge_e": -0.31, "Hirshfeld_spin": 0.02}, {"part": "Cl", "count": 1, "distances_Å": {"Hf–Cl": 2.434}, "Hirshfeld_charge_e": -0.34, "Hirshfeld_spin": 0.01}, {"part": "Cl", "count": 1, "distances_Å": {"Hf–Cl": 2.387}, "Hirshfeld_charge_e": -0.28, "Hirshfeld_spin": 0.03}, {"part": "NCMe", "count": 1, "distances_Å": {"Hf–N": 2.288}, "Hirshfeld_charge_e": -0.27, "Hirshfeld_spin": 0.69}], "angles_degrees": {"Cl–Hf–Cl": [88, 99, 107, 145], "Cl–Hf–N": [89, 90, 172]}, "zero_point_energy_eV": 1.383, "atoms_Å": "Hf 0.000 0.000 0.000; Cl -0.745 -1.844 -1.410; Cl -1.431 1.461 -1.320; Cl 2.118 0.722 -0.829; Cl -0.533 1.377 1.940; C -0.996 -2.505 2.433; C -0.084 -1.676 1.603; N 1.085 -1.487 1.358; H -1.588 -1.847 3.071; H -0.431 -3.212 3.050; H -1.677 -3.048 1.775"}}], "run_times": ["ωB97X-D3(BJ) relaxations of a neutral species, with its vibrations, and its single points in four functionals and with spin–orbit coupling, and its ions at that structure, its Hartree–Fock orbitals and its dipole in small fields, in PySCF, 3 runs (5 to 11 atoms): 891 to 1,974 s each on 8 vCPUs (AMD EPYC).", "CCSD(T) in a quadruple-zeta basis, in PySCF, 12 runs (10 to 11 atoms): 291 to 10,973 s each on 32 vCPUs (AMD EPYC, Intel Xeon).", "CCSD(T) in a quadruple-zeta basis, in PySCF, with no result as it ran out of memory, 2 runs: 2,611 to 4,221 s each on 32 vCPUs (AMD EPYC, Intel Xeon).", "CCSD(T) in a quadruple-zeta basis, in PySCF, 2 runs (11 atoms): 9,054 to 15,162 s each on 60 vCPUs (Intel Xeon).", "search over the ions' shapes, conformers and spins, with the learned potential OrbMol-v2, 4 runs (5 to 11 atoms): 21 to 65 s each on 4 vCPUs (AMD EPYC, Intel Xeon).", "ωB97X-D3(BJ) relaxations of a cation, with its vibrations, and its single points in four functionals and with spin–orbit coupling, in PySCF, 3 runs (5 to 11 atoms): 657 to 2,316 s each on 8 vCPUs (AMD EPYC).", "ωB97X-D3(BJ) relaxations of an anion, with its vibrations, and its single points in four functionals and with spin–orbit coupling, in PySCF, 5 runs (5 to 11 atoms): 615 to 3,474 s each on 8 vCPUs (AMD EPYC, Intel Xeon).", "search over shapes, conformers and spins, with the learned potential OrbMol-v2 (10 atoms): 32 s on 4 vCPUs (AMD EPYC).", "ωB97X-D3(BJ) relaxations of a neutral species, with its vibrations, and its single points in four functionals and with spin–orbit coupling, and its ions at that structure, its Hartree–Fock orbitals and its dipole in small fields, in PySCF, 2 runs (1 to 6 atoms): 20 to 127 s each on 4 vCPUs (AMD EPYC).", "CCSD(T) in a quadruple-zeta basis, in PySCF, 5 runs (1 to 6 atoms): 6 to 49 s each on 4 vCPUs (AMD EPYC, Intel Xeon).", "ωB97X-D3(BJ) relaxations of a cation, with its vibrations, and its single points in four functionals and with spin–orbit coupling, in PySCF, 2 runs (1 to 6 atoms): 14 to 126 s each on 4 vCPUs (AMD EPYC).", "ωB97X-D3(BJ) relaxations of an anion, with its vibrations, and its single points in four functionals and with spin–orbit coupling, in PySCF (1 atoms): 13 s on 4 vCPUs (AMD EPYC).", "CCSD(T) in a quadruple-zeta basis, in PySCF, 6 runs (5 atoms): 319 to 2,825 s each on 16 vCPUs (AMD EPYC).", "ωB97X-D3(BJ) relaxations of an anion, in PySCF (6 atoms): 135 s on 4 vCPUs (AMD EPYC)."]}